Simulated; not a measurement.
{"formula": "HgFe2Cl8", "space_group": "C2/m", "property": "electric field gradients and quadrupole couplings", "method": {"name": "r²SCAN+U+rVV10 (U = 2.5 eV on Fe)", "program": "dft", "known_error": "These runs use the DFT code's usual PAW data, as the ground state did."}, "notes": ["The gradients are for atoms at rest. Vzz is the tensor's principal value of largest size. A coupling is the size of eQVzz/h, for the isotope's tabulated quadrupole moment Q (Stone, IAEA, INDC(NDS)-0833, 2021). A site's number counts its element's sites in the structure's order.", "Spin–orbit coupling is left out, which can move the gradients at and beside Hg. In our tests it moved some heavy elements' by next to nothing, and Bi's in Bi₂Se₃ by over half.", "We haven't compared a gradient at Hg with measurement, so the known error doesn't cover it.", "The gradients are those of the magnetic state, whose order, uneven filling of the orbitals or slight distortion can give a site a gradient or an asymmetry that the structure's symmetry forbids. Where it makes a site's atoms differ, the largest is given. An NQR line leaves out the hyperfine field of that order, which would split it.", "The remaining notes are on the crystal's structure and ground state.", "In our tests on five chlorides and bromides, the gap in r²SCAN with a U was up to 1.5 eV too narrow.", "r²SCAN+U+rVV10 can choose the wrong magnetic order, or give one to a crystal that really has none."], "caution": "The crystal's structure or ground state is in some doubt; see the notes after the results.", "values": {"sites": {"Hg": {"Vzz_1e21_V_per_m2": -5.91, "asymmetry": 0.04, "Vzz_axis": "at 40° to its shortest bond (to Cl)", "isotope": "201Hg", "quadrupole_coupling_size_MHz": 55.3, "highest_NQR_line_MHz": 27.7}, "Fe": {"Vzz_1e21_V_per_m2": -4.92, "asymmetry": 0.5}, "Cl1": {"Vzz_1e21_V_per_m2": 11.5, "asymmetry": 0.63, "isotope": "35Cl", "quadrupole_coupling_size_MHz": 22.8, "highest_NQR_line_MHz": 12.1}, "Cl2": {"Vzz_1e21_V_per_m2": 9.8, "asymmetry": 0.02, "isotope": "35Cl", "quadrupole_coupling_size_MHz": 19.4, "highest_NQR_line_MHz": 9.68}, "Cl3": {"Vzz_1e21_V_per_m2": -10.7, "asymmetry": 0.26, "isotope": "35Cl", "quadrupole_coupling_size_MHz": 21.2, "highest_NQR_line_MHz": 10.7}}}, "structure": {"cell": {"a": 12.952, "b": 7.408, "c": 6.155, "beta": 95.43}, "sites": [["Hg", "2a", 0, 0, 0], ["Fe", "4i", 0.181, 0, 0.6303], ["Cl", "4i", 0.1769, 0, 0.2674], ["Cl", "4i", 0.3417, 0, 0.7554], ["Cl", "8j", 0.0918, 0.2348, 0.7483]], "relaxed_in": "r²SCAN+U+rVV10 (U = 2.5 eV on Fe)", "starting_structure": "a calculated one from the Alexandria database"}, "ground_state": {"method": "r²SCAN+U+rVV10", "program": "dft", "energy_above_hull_meV_per_atom": 71, "magnetic_order": "antiferromagnetic"}, "notes_on_the_results": {"notes": ["The remaining notes are on the crystal's structure and ground state.", "The crystal's relaxation moved far from the starting structure."]}, "run_times": {"this_property": ["r²SCAN+U+rVV10 single point with electric field gradients (22 atoms, 72 k-points, spin-polarised): 25 s on 16 vCPUs (Intel Xeon)."]}}